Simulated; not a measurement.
{"property": "core-level binding energies and their shifts (XPS)", "surface": "AlN(0001), with NH₂ on three in four of the top Al atoms and NH₃ on the rest", "species": "Hhfac (hexafluoroacetylacetone (enol)), after a reaction on the surface. It is split into C5HF6O2 (with no bond to the surface) and H (bonded to the surface's N). Within the adsorbate 1 O–H bond opened.", "structure_from": "r²SCAN+rVV10 in our DFT code relaxed it, after a search with a learned potential. That search was for the whole adsorbate and met this product on the way, so other products may lie lower, and the barrier to it wasn't calculated. In that functional it lies at -1.40 eV from the clean slab and the free adsorbate.", "series": ["Core levels of the products of the adsorption of Hhfac on NHx-ended nitrides, changing the nitride"], "slab": "The slab was cut from the bulk crystal, with 4 bilayers, and H on three in four of the back's N atoms, which fills its bands. The lowest 2 bilayers and those H are held. The best arrangements from annealing with the learned potential PET-MAD-S were at most 0.01 eV lower in DFT. Here its cell has 60 N, 48 Al, 38 H, 2 O, 5 C and 6 F in all, on 1.00 nm², which makes 1.00 of the added species per nm². The slab is undoped, so the field of the crystal's spontaneous polarisation isn't screened by carriers. Its lowest empty level lies at its back, which narrows its gap and can take an adsorbate's electron.", "definition": "A binding energy is the energy that takes one electron out of that atom's core shell, with the other electrons relaxed and the nuclei held, as in the main line of an X-ray photoelectron spectrum (XPS). It counts from the clean face's vacuum level, with the substrate's own lines held where they are on the clean face, as spectra are aligned in practice. A measured spectrum counts from the sample's Fermi level, and so lies several eV lower, so it's the distances between the lines here, the substrate's included, that compare with one. A shift is this line less the other, so that a positive one is a higher binding energy. Its initial-state part is the change in the depth of the shell's Kohn–Sham level without a hole, and its final-state part is the rest, which is negative where the hole is better screened. Satellites, multiplets and vibrations are left out.", "method": "Plane-wave PAW DFT in VASP 6.6.1, in r²SCAN, HSE06 and PBEsol, all on that one structure, with a cutoff of 450 eV, real-space projectors, Gaussian smearing of 0.05 eV, the Γ point, and the Coulomb kernel cut off across the vacuum. The PAW files are N_GW, Al_GW, H, O, C and F. Each energy is the difference of two self-consistent total energies, with and without the hole (ΔSCF). The hole is spherical and has no spin, and the rest of the core is frozen. The runs have no spin. The electron leaves the slab. Our own classical correction turns the thin slab, with a hole in every cell, into a thick solid with one hole. It treats the hole as a charge in a layered dielectric (after Komsa and Pasquarello, Phys. Rev. Lett. 110, 095505, 2013), whose permittivity is the slab's own answer to a field in r²SCAN. With a hole the bands' fillings are held, with few or no empty bands, so VASP's warnings of too few bands and of their order are expected. The energy is minimised until a step gains under 3 meV, or for at most 16 steps (twice, if those still gain over 30), in PBEsol from the ground state's orbitals, and then in each other functional from the last one's. That aims at the state which grows out of the ground state, though where the hole pulls an empty level down, electrons can drift into it. Charges are Bader's, from critic2, and count the hole's own. They're only a rough guide to a shift, since a hole makes its atom's basin swell, and the border between two atoms of one element moves easily. So a species' gain of Bader electrons overstates what the hole draws from the slab, most of all where its atom is bonded to the surface. A bond here is a distance within about 0.4 Å of the sum of two covalent radii.", "scale": "The calculation gives only differences, so each functional is made to match one measured line of each element, which no shift depends on: F 1s at 694.31 eV in HF gas (as given by Beach, 1985); O 1s at 539.9 eV in H2O gas (as given by Ozaki et al., 2016); C 1s at 290.84 eV in CH4 gas (as given by Wang and Chong, 2025); N 1s at 405.52 eV in NH3 gas (as given by Jana and Herbert, 2023); Al 2p3/2 at 72.7 eV from the Fermi level in aluminium (as given by Preobrajenski et al., 2021), with HSE06 made to match r²SCAN on AlCl3 gas instead. ", "known_errors": "Our lab check was on OH, water and small molecules on oxides, half of them on TiO₂. r²SCAN missed 14 measured shifts between two lines of one element in one sample by 0.30 eV on average, or 11% of their mean size (HSE06 by 0.31 eV and PBEsol by 0.29 eV), and by 1.1 at most, and had the right sign in 14 of the 14 of 0.2 eV or more. It missed 4 distances between lines of unlike elements by 0.34 eV on average, or 0.16% (HSE06 by 0.26 eV and PBEsol by 0.53 eV), and by 0.5 at most. That met our own marks. It had no case like this one, with such a species on this sort of substrate, so these values' errors may be larger. The scale of Al is set in a metallic crystal, and carries over to other materials less well. On such scales r²SCAN's binding energies of gases were off from measurements by -0.1 to +0.1 eV for Sn, -1.2 to -0.3 eV for Ti, -1.1 to -0.3 eV for Cr, +0.3 to +0.4 eV for Fe and +0.2 to +0.9 eV for Co (at most 0.3%), and no other element was tested. A distance between such a line and another element's has that error too, and shifts between like compounds should be surer. On the molecules by which we chose the PAW files, r²SCAN's shifts differed on average from those of all-electron PySCF, whose whole core relaxes, by 0.03 eV for F (3%; 8 molecules; 0.01 eV in the final-state part alone), 0.03 eV for O (2%; 8 molecules; 0.05 eV in the final-state part alone), 0.05 eV for C (1%; 10 molecules; 0.03 eV in the final-state part alone), 0.04 eV for N (1%; 8 molecules; 0.02 eV in the final-state part alone) and 0.15 eV for Al (6%; 6 molecules; 0.09 eV in the final-state part alone). In tests on a few insulators and semiconductors, a line moved by 0.03 eV on average and 0.16 at most with the holes twice as far apart, at the same coverage (21 holes, in PBEsol); by 0.03 eV on average and 0.10 at most with a thicker slab (9 holes, in PBEsol); by 0.01 eV on average and 0.08 at most with a finer k-mesh (15 holes, in PBEsol); by 0.03 eV on average and 0.13 at most with a cutoff of 600 eV and exact projectors (9 holes, in r²SCAN). Between our thin slabs of one compound, the distance of the substrate's own lines from each other varies by up to about 0.4 eV (0.7 in SrTiO₃). No shift of a surface species from a free molecule was checked against measurements, and such a one also has the error of the face's vacuum level. The lines are for this coverage, and include the field of the species in the other cells. In three PBEsol tests outside metals, a quarter of the coverage moved a line by 0.14 to 0.37 eV, or 14 to 27% of the species' change to the vacuum level. A line also depends on its structure: bonds 0.02 Å shorter moved one molecule's Hf 4f by 0.22 eV.", "substrate": {"about": "Its own lines are of a hole on one atom near the clean slab's middle, which is only 6 Å under its outermost atoms, moved by their initial-state shifts to the mean of that element's atoms there.", "doubt": "This polar slab has a field of its own, which tilted the inner levels by about 0.38 eV a bilayer in a PBEsol test of one ending. That lowers the top's lines against the substrate's own by roughly 0.55 eV, which isn't taken out, and can be most of a shift.", "binding_energy_eV": {"Al 2p3/2": {"r²SCAN": 77.44, "HSE06": 77.35, "PBEsol": 77.28}, "N 1s": {"r²SCAN": 400.7, "HSE06": 400.76, "PBEsol": 400.84}}, "standard_deviation_of_those_atoms'_levels_in_r²SCAN_eV": {"Al": 0.2, "N": 0.01}, "electronic_permittivity_in_the_slab's_middle_in_r²SCAN": 4.3, "change_of_the_vacuum_level_from_the_clean_face's_in_r²SCAN_eV": 1.71}, "lines": [{"line": "F 1s", "atom": "F1", "which_is": "F in C5HF6O2 (which has no bond to the surface), bonded to C", "atoms_like_it_with_itself": 6, "bond_lengths_ang": {"C": [1.34]}, "height_over_the_clean_face's_outermost_heavy_atom_ang": 3.1, "binding_energy_eV": {"r²SCAN": 691.86, "HSE06": 691.88, "PBEsol": 691.84}, "shifts": [{"from": "free Hhfac's F bonded to C (the mean of 6 such atoms, at 694.49 eV in r²SCAN, which lie from 694.41 to 694.63)", "eV": {"r²SCAN": -2.63, "HSE06": -2.65, "PBEsol": -2.61}, "initial-state_part_in_r²SCAN_eV": -1.78, "final-state_part_in_r²SCAN_eV": -0.85}], "in_r²SCAN": {"bader_charge_without_and_with_the_hole_e": [-0.67, 0.07], "species'_gain_of_bader_electrons_with_the_hole": 0.05, "range_of_the_like_atoms'_initial-state_shifts_from_this_one_eV": [-0.06, 0.12], "correction_for_the_hole's_images_already_included_eV": 4.02}}, {"line": "O 1s", "atom": "O2", "which_is": "O in C5HF6O2 (which has no bond to the surface), bonded to C", "atoms_like_it_with_itself": 2, "bond_lengths_ang": {"C": [1.23]}, "hydrogen_bonds": ["accepted from N, 2.12 Å from the H"], "height_over_the_clean_face's_outermost_heavy_atom_ang": 2.4, "binding_energy_eV": {"r²SCAN": 534.94, "HSE06": 534.88, "PBEsol": 535.01}, "shifts": [{"from": "free Hhfac's O bonded to C", "eV": {"r²SCAN": -3.96, "HSE06": -4.04, "PBEsol": -3.94}, "initial-state_part_in_r²SCAN_eV": -2.8, "final-state_part_in_r²SCAN_eV": -1.16}], "in_r²SCAN": {"bader_charge_without_and_with_the_hole_e": [-1.17, -0.7], "species'_gain_of_bader_electrons_with_the_hole": 0.09, "range_of_the_like_atoms'_initial-state_shifts_from_this_one_eV": [0.0, 0.16], "correction_for_the_hole's_images_already_included_eV": 3.91}}, {"line": "C 1s", "atom": "C3", "which_is": "C in C5HF6O2 (which has no bond to the surface), bonded to O and 2 C", "atoms_like_it_with_itself": 2, "bond_lengths_ang": {"O": [1.23], "C": [1.41, 1.56]}, "height_over_the_clean_face's_outermost_heavy_atom_ang": 3.0, "binding_energy_eV": {"r²SCAN": 290.92, "HSE06": 291.13, "PBEsol": 290.85}, "shifts": [{"from": "free Hhfac's C bonded to O and 2 C (the mean of 2 such atoms, at 294.40 eV in r²SCAN, which lie from 294.33 to 294.47)", "eV": {"r²SCAN": -3.48, "HSE06": -3.47, "PBEsol": -3.47}, "initial-state_part_in_r²SCAN_eV": -2.48, "final-state_part_in_r²SCAN_eV": -1.0}], "in_r²SCAN": {"bader_charge_without_and_with_the_hole_e": [0.94, -0.18], "species'_gain_of_bader_electrons_with_the_hole": 0.09, "correction_for_the_hole's_images_already_included_eV": 3.95}}, {"line": "C 1s", "atom": "C4", "which_is": "C in C5HF6O2 (which has no bond to the surface), bonded to 3 F and C", "atoms_like_it_with_itself": 2, "bond_lengths_ang": {"F": [1.34, 1.34, 1.36], "C": [1.55]}, "height_over_the_clean_face's_outermost_heavy_atom_ang": 3.4, "binding_energy_eV": {"r²SCAN": 295.86, "HSE06": 296.13, "PBEsol": 295.68}, "shifts": [{"from": "free Hhfac's C bonded to 3 F and C (the mean of 2 such atoms, at 298.93 eV in r²SCAN, which lie from 298.76 to 299.11)", "eV": {"r²SCAN": -3.07, "HSE06": -3.08, "PBEsol": -3.04}, "initial-state_part_in_r²SCAN_eV": -2.04, "final-state_part_in_r²SCAN_eV": -1.03}], "in_r²SCAN": {"bader_charge_without_and_with_the_hole_e": [1.81, 0.9], "species'_gain_of_bader_electrons_with_the_hole": 0.07, "correction_for_the_hole's_images_already_included_eV": 4.02}}, {"line": "C 1s", "atom": "C5", "which_is": "C in C5HF6O2 (which has no bond to the surface), bonded to H and 2 C", "atoms_like_it_with_itself": 1, "bond_lengths_ang": {"H": [1.08], "C": [1.39, 1.41]}, "height_over_the_clean_face's_outermost_heavy_atom_ang": 3.3, "binding_energy_eV": {"r²SCAN": 288.12, "HSE06": 288.11, "PBEsol": 288.2}, "shifts": [{"from": "free Hhfac's C bonded to H and 2 C", "eV": {"r²SCAN": -3.67, "HSE06": -3.73, "PBEsol": -3.61}, "initial-state_part_in_r²SCAN_eV": -2.55, "final-state_part_in_r²SCAN_eV": -1.12}], "in_r²SCAN": {"bader_charge_without_and_with_the_hole_e": [0.06, -1.23], "species'_gain_of_bader_electrons_with_the_hole": 0.08, "correction_for_the_hole's_images_already_included_eV": 3.98}}, {"line": "N 1s", "atom": "N6", "which_is": "surface N bonded to 3 H and Al", "atoms_like_it_with_itself": 1, "bond_lengths_ang": {"H": [1.02, 1.03, 1.05], "Al": [1.92]}, "hydrogen_bonds": ["donated to N, 1.81 Å from the H", "donated to N, 2.05 Å from the H", "donated to O, 1.74 Å from the H"], "height_over_the_clean_face's_outermost_heavy_atom_ang": -0.1, "binding_energy_eV": {"r²SCAN": 403.04, "HSE06": 403.08, "PBEsol": 402.95}, "shifts": [{"from": "the substrate's own line", "eV": {"r²SCAN": 2.34, "HSE06": 2.32, "PBEsol": 2.11}, "initial-state_part_in_r²SCAN_eV": 1.21, "final-state_part_in_r²SCAN_eV": 1.13}], "in_r²SCAN": {"bader_charge_without_and_with_the_hole_e": [-1.55, -1.45], "correction_for_the_hole's_images_already_included_eV": 3.49}}], "agreement_of_the_functionals": {"shifts_whose_sign_they_agree_on": 6, "shifts_whose_sign_they_disagree_on": 0, "their_mean_span": "0.09 eV, or 3% of the shifts' mean size"}, "clean_face's_top_atoms'_binding_energies_in_r²SCAN_eV": ["N bonded to 2 H and Al, 0.0 Å deep: 401.50", "N bonded to 3 H and Al, 0.0 Å deep: 403.39", "N bonded to 4 Al, 2.5 Å deep: 400.50"], "structure": {"about": "In Å, with z along the outward normal. The atoms with lines are numbered, and the rest of the species and the slab's nearest atoms follow.", "cell_ang": [[10.752, 0.0, 0.0], [-5.376, 9.311, 0.0], [0.0, 0.0, 26.0]], "atoms": ["F1 0.00 0.00 0.00", "O2 4.71 -2.38 -0.71", "C3 3.83 -3.00 -0.12", "C4 0.47 -1.21 0.33", "C5 2.53 -2.60 0.24", "N6 3.85 -1.24 -3.14", "C 1.93 -1.41 -0.17", "O 2.37 -0.51 -0.93", "F 0.35 -1.36 1.65", "F -0.35 -2.12 -0.25", "C 4.16 -4.47 0.28", "F 3.25 -5.33 -0.25", "F 5.36 -4.85 -0.18", "F 4.15 -4.66 1.60", "H 1.94 -3.27 0.85", "H 4.77 -0.89 -2.85", "H 3.23 -0.91 -2.38", "H 3.89 -2.28 -2.98", "H 1.48 0.03 -2.46", "Al 3.62 -1.10 -5.03", "H 5.79 -2.95 -2.44", "H 0.34 -2.13 -2.58", "H 1.87 -2.63 -2.61", "H 2.94 -4.22 -2.50", "H 3.75 1.21 -2.51", "H 3.60 -6.30 -2.66", "H -1.56 -1.81 -2.56", "H 5.53 -6.08 -2.53", "H 4.54 -4.49 -2.72", "H 5.57 0.85 -2.60", "H 6.90 -5.20 -2.52", "N 3.72 -4.07 -3.14", "H 6.64 -1.61 -2.80", "N 0.81 0.48 -3.09", "H -0.12 0.04 -2.88", "N 5.42 -1.11 -5.58", "H -1.03 -3.69 -2.65", "N 6.51 -2.60 -3.07", "N 6.33 0.41 -3.10"]}, "run_times": ["the ground state of a slab in VASP, in PBEsol and then r²SCAN and then HSE06, with its answer to a field (159 atoms): 1,177 s on 16 vCPUs (AMD EPYC).", "a core hole of a slab in VASP, in PBEsol and then r²SCAN and then HSE06, 6 runs (159 atoms): 577 to 1,803 s each on 16 vCPUs (AMD EPYC, Intel Xeon)."]}